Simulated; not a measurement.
{"formula": "GdPd3", "space_group": "Pm-3m", "property": "electric field gradients and quadrupole couplings", "method": {"name": "r²SCAN", "program": "our DFT code", "known_error": "In our tests on 74 crystals, none a known magnet or with a U, 83 quadrupole couplings lay typically 10% from the measured ones, but small ones can be far off, and in four salts with nearly degenerate d orbitals Fe's Mössbauer splittings were mostly 1.6 to 3 times too large."}, "notes": ["The gradients are for atoms at rest. Vzz is the tensor's principal value of largest size. A coupling is the size of eQVzz/h, for the isotope's tabulated quadrupole moment Q (Stone, IAEA, INDC(NDS)-0833, 2021).", "Spin–orbit coupling is left out, which can move the gradients at and beside Gd. In our tests it moved some heavy elements' by next to nothing, and Bi's in Bi₂Se₃ by over half.", "The gradient at Pd is what is left of large parts that cancel. In our repeats of gradients over 0.3 × 10²¹ V/m² that passed our other checks, our DFT code's and VASP's sizes differed by over a quarter at 3 of 36 sites of Pd and 12 of 55 of Pt.", "The gradients are those of the magnetic state, whose order, uneven filling of the orbitals or slight distortion can give a site a gradient or an asymmetry that the structure's symmetry forbids. Where it makes a site's atoms differ, the largest is given. An NQR line leaves out the hyperfine field of that order, which would split it.", "The remaining notes are on the crystal's structure and ground state.", "r²SCAN can choose the wrong magnetic order in a metal."], "caution": "The crystal's structure or ground state is in some doubt; see the notes after the results.", "values": {"sites": {"Gd": {"Vzz_1e21_V_per_m2": 0.0}, "Pd": {"Vzz_1e21_V_per_m2": -11.0, "asymmetry": 0.0, "Vzz_axis": "along ⟨100⟩", "isotope": "105Pd", "quadrupole_coupling_size_MHz": 175, "highest_NQR_line_MHz": 52.6}}}, "structure": {"cell": {"a": 4.115}, "sites": [["Gd", "1a", 0, 0, 0], ["Pd", "3c", 0, 0.5, 0.5]], "relaxed_in": "r²SCAN", "starting_structure": "a measured one from the Crystallography Open Database"}, "ground_state": {"method": "r²SCAN", "program": "our DFT code", "energy_above_hull_meV_per_atom": 0, "magnetic_order": "antiferromagnetic", "kind_of_order_is_decided_in_this_method": false}, "notes_on_the_results": {"notes": ["Among the atoms of Pd, Vzz lies along 3 different directions.", "By Löwdin's projections, Pd's d orbitals hold 9.37 electrons, and dxy + dx²−y² − (dxz + dyz)/2 − dz² is −0.03, with z along the axis of Vzz. These counts move charge from anions to cations, so they compare only between sites with like neighbours, and to about 0.03 electron. A positive imbalance makes Vzz more positive, but uneven p orbitals, which aren't counted, often outweigh it.", "The remaining notes are on the crystal's structure and ground state.", "The magnetic order is undecided, since the lowest states are too close to rank with confidence."]}, "run_times": {"this_property": ["Our DFT code, r²SCAN single point with electric field gradients (8 atoms, 14×14×14 k-mesh, spin-polarised): 44 s on 16 vCPUs (AMD EPYC).", "Our DFT code, r²SCAN single point with electric field gradients (8 atoms, 11×11×11 k-mesh, spin-polarised): 92 s on 4 vCPUs (AMD EPYC).", "Our DFT code, r²SCAN single point (8 atoms, 12×12×12 k-mesh, spin-polarised): 37 s on 16 vCPUs (AMD EPYC).", "Together these used 28 vCPU-minutes."]}}